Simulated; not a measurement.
{"material": "amorphous Si₅₃Al₄₇ oxynitride with 42% N", "family": "silicate glasses and oxynitrides", "design": {"base": "Si", "second": "Al", "second_percent": 47, "third": null, "third_percent": 0, "fourth": null, "fourth_percent": 0, "nitrogen": 42}, "nominal_atomic_percent": {"Al": 19.12, "N": 24.92, "O": 34.41, "Si": 21.56}, "method": "One cell of this glass, which learned potentials quenched from the melt and DFT then relaxed. One cell's values scatter about the glass's. Springs kept the hot anions from pairing. So fast a quench leaves more disorder than a real glass has, and the composition may really crystallise or unmix. VASP then calculated the cells in r²SCAN+rVV10 at one k-point, without spin. A cell counts as relaxed if no force is over 0.15 eV/Å. A learned potential proposes how the ions follow a strain or a field, and directions in which it slides are pinned. That can leave one cell's modulus a fifth too high. The moduli are Voigt's averages, an upper bound. Neighbours are counted within 1.32 times the cation's usual distance to its three nearest anions, and their means are over the cations. The mean bond length averages each kind of bond's median. The formation energy is from the elements' crystals and molecules, whose runs had their own cutoff and k-meshes, with no correction. The electrons' responses are plain r²SCAN's. The spectrum is of independent electrons on a finer mesh, with the empty bands raised by HSE06's shift. Tauc's line is fitted where α is 30,000 to 200,000 per cm, and no gap is given where it ends well below the cells' lowest transitions. The index is at 633 nm, from ε∞ in a finite field, with that spectrum's dispersion.", "check_against_measurements": {"summary": "Against measurements on dense films and bulk glasses of oxides and oxynitrides, this method's mean error, and its root-mean-square error in a change, were: density 1% low and 5% (45 cases); Young's modulus 18% low and 21% (29 cases); index 1% high and 3% (34 cases); dielectric constant κ 3% low and 37% (76 cases); Tauc gap 13% low and 23% (31 cases, and 1 with no value). Over amorphous materials of all sorts, they were 1% high and 2% for 50 bond lengths, and 1% high and 13% for 53 coordination numbers. No formation energy or thermal conductivity was compared.", "properties": {"density": {"bar": "met", "least_change_taken_as_resolved": "12%"}, "Young's modulus": {"bar": "missed, with an error in a change of 21% (23% among films), against a bar of 11% and 64% for predicting no change", "least_change_taken_as_resolved": "26%"}, "refractive index": {"bar": "missed, with an error in a change of 4.1% among films, against a bar of 3.5% and 19% for predicting no change", "least_change_taken_as_resolved": "7%"}, "dielectric constant κ": {"bar": "missed, with an error in a change of 37% (45% among films), against a bar of 15% and 90% for predicting no change", "least_change_taken_as_resolved": "45%"}, "Tauc gap": {"bar": "missed, with an error in a change of 23%, against a bar of 9% and 39% for predicting no change", "least_change_taken_as_resolved": "26%"}, "mean bond length": {"bar": "missed, with an error in a change of 2.7% among films, against a bar of 2% and 22% for predicting no change", "least_change_taken_as_resolved": "4%"}, "mean coordination number": {"bar": "missed, with an error in a change of 13% (15% among films), against a bar of 10% and 69% for predicting no change", "least_change_taken_as_resolved": "17%"}}}, "atoms_in_the_cell": {"Al": 19, "N": 25, "O": 35, "Si": 22}, "density_g_per_cm3": 2.912, "youngs_modulus_gpa": 180.809, "mean_coordination": 4.098, "mean_bond_length_angstrom": 1.762, "formation_energy_ev_per_atom": -2.19, "static_dielectric_constant": 7.318, "refractive_index": 1.79, "tauc_gap_ev": 5.2, "bulk_modulus_gpa": 123.462, "shear_modulus_gpa": 71.983, "electronic_dielectric_constant": 3.14, "hse06_gap_between_levels_at_gamma_ev": 4.771, "failures": [], "structure_from_the_learned_potential": {"cubic_cell_side_angstrom": 10.532, "positions_angstrom": {"Al": [[8.241, 4.037, 3.812], [1.563, 1.084, 2.803], [7.194, 1.693, 1.213], [9.907, 4.754, 8.484], [0.065, 8.007, 10.052], [4.707, 4.861, 3.968], [7.038, 4.005, 9.619], [0.018, 7.476, 7.199], [1.121, 9.862, 5.793], [5.013, 1.998, 5.36], [7.371, 0.562, 6.453], [3.375, 7.49, 5.558], [2.419, 1.96, 10.107], [7.872, 6.312, 6.257], [6.53, 9.366, 4.647], [2.299, 9.669, 0.786], [0.434, 1.794, 7.702], [0.299, 2.863, 1.885], [2.713, 2.632, 6.993]], "N": [[3.015, 9.321, 5.37], [10.091, 1.175, 2.365], [3.107, 5.883, 4.328], [0.361, 9.405, 0.892], [8.033, 0.001, 1.377], [10.29, 8.619, 5.819], [1.015, 0.086, 7.449], [3.742, 6.357, 8.952], [5.885, 10.122, 3.121], [1.388, 8.145, 8.724], [1.908, 6.721, 6.594], [7.633, 2.384, 10.168], [5.805, 10.098, 6.11], [10.215, 6.928, 0.991], [1.622, 7.982, 2.95], [9.436, 2.742, 4.451], [3.066, 10.473, 2.307], [8.313, 5.509, 2.607], [7.61, 4.743, 5.393], [9.671, 2.938, 8.278], [8.529, 5.375, 9.88], [7.71, 7.725, 4.808], [8.33, 10.504, 4.726], [3.892, 1.394, 6.608], [6.917, 6.596, 7.867]], "O": [[9.581, 8.683, 3.144], [2.867, 4.254, 6.489], [1.296, 10.438, 4.093], [1.887, 2.485, 8.542], [8.213, 0.711, 7.934], [2.389, 0.13, 9.846], [1.097, 2.339, 6.081], [4.779, 7.094, 6.451], [5.851, 6.097, 3.608], [0.662, 4.729, 5.039], [5.165, 3.813, 5.371], [9.424, 7.779, 8.725], [7.545, 7.957, 10.211], [4.265, 1.587, 3.884], [5.334, 6.952, 0.41], [3.695, 2.999, 0.007], [6.509, 3.88, 7.897], [5.403, 8.454, 8.783], [5.713, 9.569, 0.615], [0.964, 5.544, 8.829], [1.554, 1.932, 1.095], [5.357, 1.693, 1.486], [5.93, 4.207, 0.433], [9.492, 5.969, 7.078], [4.412, 3.887, 2.569], [3.136, 6.041, 1.478], [3.515, 9.524, 7.808], [7.17, 7.983, 2.232], [3.937, 8.087, 3.387], [7.63, 2.348, 2.89], [6.755, 2.138, 5.897], [1.359, 2.782, 3.443], [9.832, 0.849, 10.03], [3.047, 8.234, 0.301], [10.099, 4.18, 1.201]], "Si": [[2.047, 9.754, 8.439], [3.753, 6.805, 0.133], [8.733, 1.747, 9.099], [9.682, 0.172, 0.987], [2.146, 6.569, 8.322], [6.625, 3.77, 6.304], [2.924, 6.856, 2.884], [9.107, 8.86, 4.689], [4.774, 3.352, 1.116], [0.466, 3.133, 4.809], [7.275, 6.739, 3.275], [5.225, 7.042, 7.979], [2.066, 5.312, 5.612], [0.138, 8.115, 2.115], [4.139, 10.261, 6.492], [9.22, 5.535, 1.092], [8.837, 1.354, 3.626], [5.972, 8.277, 10.254], [8.06, 6.888, 9.1], [2.66, 9.292, 3.63], [6.805, 9.503, 1.852], [4.673, 0.659, 2.666]]}}, "structure_relaxed_by_dft": {"cubic_cell_side_angstrom": 10.518, "positions_angstrom": {"Al": [[8.211, 4.013, 3.799], [1.581, 1.095, 2.813], [7.179, 1.687, 1.211], [9.894, 4.745, 8.469], [0.07, 7.996, 10.031], [4.701, 4.842, 3.961], [7.019, 4.002, 9.606], [0.024, 7.457, 7.192], [1.114, 9.856, 5.797], [5.003, 2.003, 5.363], [7.356, 0.554, 6.442], [3.415, 7.491, 5.475], [2.414, 1.961, 10.096], [7.869, 6.302, 6.238], [6.516, 9.338, 4.64], [2.295, 9.658, 0.782], [0.432, 1.799, 7.693], [0.303, 2.857, 1.883], [2.717, 2.641, 7.001]], "N": [[2.998, 9.337, 5.383], [10.092, 1.175, 2.372], [3.087, 5.828, 4.305], [0.365, 9.393, 0.89], [8.031, 0.006, 1.386], [10.282, 8.599, 5.809], [1.003, 0.092, 7.448], [3.742, 6.354, 8.934], [5.871, 10.089, 3.113], [1.387, 8.132, 8.708], [1.915, 6.737, 6.564], [7.6, 2.374, 10.148], [5.797, 10.073, 6.107], [10.195, 6.921, 0.981], [1.621, 7.964, 2.941], [9.423, 2.734, 4.451], [3.062, 10.443, 2.316], [8.309, 5.492, 2.603], [7.596, 4.739, 5.373], [9.647, 2.936, 8.261], [8.512, 5.362, 9.865], [7.698, 7.706, 4.795], [8.31, 10.484, 4.717], [3.913, 1.407, 6.64], [6.914, 6.593, 7.843]], "O": [[9.572, 8.674, 3.143], [2.856, 4.264, 6.504], [1.274, 10.426, 4.087], [1.875, 2.487, 8.54], [8.207, 0.696, 7.922], [2.381, 0.14, 9.84], [1.107, 2.343, 6.075], [4.776, 7.074, 6.42], [5.824, 6.091, 3.582], [0.647, 4.739, 5.045], [5.151, 3.816, 5.373], [9.419, 7.77, 8.707], [7.543, 7.965, 10.175], [4.249, 1.565, 3.898], [5.339, 6.957, 0.404], [3.7, 2.991, 10.513], [6.492, 3.881, 7.89], [5.399, 8.441, 8.752], [5.718, 9.574, 0.599], [0.96, 5.541, 8.792], [1.575, 1.925, 1.112], [5.345, 1.688, 1.49], [5.919, 4.226, 0.438], [9.477, 5.957, 7.075], [4.399, 3.863, 2.571], [3.143, 6.032, 1.471], [3.508, 9.521, 7.818], [7.171, 7.965, 2.22], [3.906, 8.041, 3.497], [7.621, 2.343, 2.879], [6.748, 2.136, 5.888], [1.361, 2.796, 3.446], [9.824, 0.867, 10.024], [3.053, 8.228, 0.31], [10.106, 4.174, 1.175]], "Si": [[2.035, 9.747, 8.434], [3.759, 6.8, 0.124], [8.71, 1.748, 9.083], [9.677, 0.18, 0.99], [2.153, 6.563, 8.289], [6.617, 3.771, 6.295], [2.907, 6.821, 2.888], [9.096, 8.844, 4.688], [4.771, 3.348, 1.113], [0.463, 3.142, 4.811], [7.261, 6.718, 3.263], [5.223, 7.024, 7.952], [2.062, 5.316, 5.612], [0.132, 8.103, 2.107], [4.135, 10.259, 6.504], [9.207, 5.522, 1.084], [8.831, 1.344, 3.622], [5.969, 8.283, 10.223], [8.054, 6.877, 9.079], [2.634, 9.289, 3.649], [6.804, 9.489, 1.845], [4.665, 0.648, 2.671]]}}, "run_times": ["melt and quench on the learned potential PET-MAD-S 1.6 (with VASP's single points, to correct its pressure), 6 runs (101 to 103 atoms): 5,475 to 7,257 s each on 4 vCPUs (AMD EPYC).", "r²SCAN+rVV10 relaxation in VASP, 6 runs (101 to 103 atoms): 168 to 335 s each on 16 vCPUs (AMD EPYC, Intel Xeon).", "r²SCAN response to a field in VASP, 4 runs (101 to 103 atoms): 569 to 1,270 s each on 16 vCPUs (AMD EPYC, Intel Xeon).", "r²SCAN+rVV10 force constants in VASP, 4 runs (101 to 103 atoms): 338 to 542 s each on 16 vCPUs (AMD EPYC).", "r²SCAN+rVV10 elastic constants in VASP, 6 runs (101 to 103 atoms): 582 to 797 s each on 16 vCPUs (AMD EPYC, Intel Xeon).", "HSE06 levels in VASP, 4 runs (101 to 103 atoms): 89 to 155 s each on 16 vCPUs (AMD EPYC).", "r²SCAN optical spectrum in VASP, 4 runs (101 to 103 atoms): 279 to 643 s each on 16 vCPUs (AMD EPYC, Intel Xeon)."]}